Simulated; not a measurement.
{"stack_from_the_bottom_up": "Cu(111) | C54 TiSi2(001)", "subject": "The electrical resistance and the adhesion of a clean, sharp join of two conductors, as at the floor of a via in a chip's wiring.", "series": ["Sharp joins with Cu(111) (what changes is the other conductor, and with it the match of the lattices)", "Sharp joins with C54 TiSi2(001) (what changes is the other conductor, and with it the match of the lattices)"], "method": {"structure": "Plane-wave PAW r²SCAN in our DFT code, at 0 K, with a smooth cutoff centred on 450 eV and no spin–orbit coupling. The slab has 125 atoms and 75 Å², with vacuum beyond it and a dipole correction. Its crystals share one plane lattice, at which each bulk was relaxed along the normal. Each lead's outer planes keep that bulk's spacing, and the upper ones move as one block. The rest was relaxed with 12 k-points in the plane and 0.2 eV of Gaussian smearing, without spin.", "search": "The learned potentials PET-MAD-XS and PET-MAD proposed forms, in 360 relaxations and short anneals. Those varied each crystal's translation and twin, and the number of each lead's atoms at its face (by whole formula units), which come from or go to its bulk. 2 of 2 independent searches ended within 0.01 J/m² of PET-MAD's lowest. r²SCAN relaxed 8 forms, and the lowest that kept both leads' crystals whole is given. The faces, their terminations and orientation, and the repeat were chosen, and not searched. The interfaces were kept sharp, so mixing and reaction weren't tried.", "resistance": "Landauer transmission at zero bias between two semi-infinite perfect crystals, from plane-wave PAW DFT in our DFT code, in r²SCAN, PBEsol and LAK (the meta-GGA of Lebeda, Aschebrock and Kümmel), all on one structure. The junction's potential comes from a slab of 262 atoms, with about 15 Å or more of each crystal, k-points that span 38 Å or more, a Gaussian smearing of 0.1 eV and no search for lower electronic states. Each crystal's potential comes from a bulk run of its own. The plane waves fade out smoothly around 450 eV in r²SCAN, 360 eV in PBEsol and 570 eV in LAK. The conductance per area, G, is averaged over the electrons' energies at 300 K, with the atoms at rest, and is summed over 74 inequivalent k-points in r²SCAN, on a fixed mesh of 12×12. With G₁ and G₂ the perfect crystals' ballistic conductances, the specific resistance is 1/G − (1/G₁ + 1/G₂)/2, a formula that takes the arriving electrons' directions to be randomised. 1 fΩ m² is 10⁻¹⁵ Ω m².", "adhesion": "The work of adhesion parts two materials. A bare lead is left with a perfect, pure face, for which any atoms come from or go to its bulk. Each half keeps the stack's plane lattice, and was shaken and relaxed by r²SCAN, with no search for reconstructions. The energies are single points with 24 k-points and 0.15 eV of smearing, extrapolated to none, each with a search for lower electronic states, which tries other magnetic orders in r²SCAN only. PBEsol and RPBE use r²SCAN's structures, scaled evenly to their own mean volume of the two leads."}, "checks_and_errors": {"resistance": "This method missed its lab check. On sharp joins of 27 pairs of elemental metals, the main method differed from the resistances measured in cold, mostly sputtered multilayers by a factor of 1.8 on average, with 16 too high, and several off by over threefold. A magnet counted by a quarter of the sum of its two spins' resistances. Without the 4 pairs that mix most in those samples the mean factor was 1.6. Where two pairs' measurements differ by over 75%, it ordered them rightly 83% of the time. Through a layer of h-BN it was many orders of magnitude under the one measurement, whose transferred sheet may not have been in clean contact. We found no usable measurement for a conducting liner, a residue or a compound's join. As a second code, SIESTA with TBtrans repeated 88 of our smaller junctions in PBEsol, on the same structures and by the same formula. Of those, 53 had a liner or residue, and 81 were drawn at random. It gave no result on 2 more. It hadn't finished 2 more. Our DFT code's whole resistance differed from SIESTA's by a median 1.9%, and by at most 17%.", "adhesion": "Works of adhesion missed our lab check, on 12 similar pairs, nearly all with Cu. Clean cells at 0 K differed from the measurements, most of which were made hot, by 99% of their size on average (10 too high).", "our_tests_of_these_stacks": "In 12 stacks, longer leads with refined k-points moved the resistance by under 4%, but by 9% through graphene. In eight, denser k-points moved the work by under 1%. Relaxing 4 Å more of each lead moved the work by up to 3%, and the resistance by up to 4% in six joins and by 5, 9 and 21% through three crystalline films. In 12 joins drawn at random, a search of twice the effort from another seed found a form over 0.01 J/m² lower once, by 0.02 J/m². Another orientation can change both values far more. ", "limits": "A real join is often rough, mixed or contaminated. A small repeat has no widely spaced misfit dislocations, and fixes the crystals' orientation and strain."}, "layers_in_r²SCAN": {"lower Cu": {"crystal": "fcc", "surface_cells": 13, "principal_strains_in_the_plane_percent": [2.4, 2.1], "strain_along_the_normal_percent": -1.6}, "upper TiSi2": {"crystal": "C54", "axes_of_its_indices_A": [4.8, 8.2, 8.5], "surface_cells": 4, "principal_strains_in_the_plane_percent": [-2.0, -2.3], "strain_along_the_normal_percent": 0.6, "least_angle_between_its_closest_rows_and_those_of_the_crystal_below_deg": 15}, "atoms_added_to_the_lower_and_the_upper_lead's_perfect_face": [0, 0]}, "resistance": {"by_method": {"r²SCAN": {"specific_resistance_fOhm_m2": 1.87, "conductance_per_fOhm_m2": 0.3087, "perfect_crystal's_ballistic_conductance_per_fOhm_m2": {"lower Cu": 1.11, "upper TiSi2": 0.547}, "percent_of_channels_reflected": {"lower Cu": 72.2, "upper TiSi2": 43.5}, "percent_that_must_reflect_for_want_of_a_channel_at_the_same_wavevector_of_this_cell": {"lower Cu": 50.0, "upper TiSi2": 0.0}, "change_in_the_resistance_on_every_other_k_point_percent": 0.8}, "PBEsol": {"specific_resistance_fOhm_m2": 1.87, "conductance_per_fOhm_m2": 0.3084, "perfect_crystal's_ballistic_conductance_per_fOhm_m2": {"lower Cu": 1.11, "upper TiSi2": 0.544}, "percent_of_channels_reflected": {"lower Cu": 72.2, "upper TiSi2": 43.3}, "percent_that_must_reflect_for_want_of_a_channel_at_the_same_wavevector_of_this_cell": {"lower Cu": 51.0, "upper TiSi2": 0.0}, "change_in_the_resistance_on_every_other_k_point_percent": -0.2}, "LAK": {"specific_resistance_fOhm_m2": 1.88, "conductance_per_fOhm_m2": 0.3089, "perfect_crystal's_ballistic_conductance_per_fOhm_m2": {"lower Cu": 1.11, "upper TiSi2": 0.55}, "percent_of_channels_reflected": {"lower Cu": 72.2, "upper TiSi2": 43.9}, "percent_that_must_reflect_for_want_of_a_channel_at_the_same_wavevector_of_this_cell": {"lower Cu": 50.0, "upper TiSi2": 0.0}, "change_in_the_resistance_on_every_other_k_point_percent": 1.5}}, "range_across_methods_as_percent_of_their_mean": 0.4, "what_it_adds_to_a_via_of_10_by_10_nm_in_r²SCAN_ohm": 18.7, "specific_resistance_if_the_join_scattered_every_electron_at_random_from_r²SCAN's_leads_fOhm_m2": 1.36}, "adhesion": {"lower Cu | upper TiSi2": {"work_of_adhesion_J_m2": {"r²SCAN": 2.52, "PBEsol": 2.77, "RPBE": 1.93}, "work_functions_of_the_parted_faces_in_r²SCAN_eV": {"lower half": 4.74, "upper half": 3.79}}}, "other_low_forms": [{"r²SCAN_energy_over_the_given_form_J_m2": 0.015, "r²SCAN_specific_resistance_fOhm_m2": 1.89}], "bonds_and_charges_in_r²SCAN": {"lower Cu | upper TiSi2": {"spacing_of_the_two_first_layers_A": 2.13, "their_ranges_of_heights_A": [0.47, 0.17], "pairs_of_the_two_materials": {"Cu-Si": {"shortest_A": 2.3, "within_2.92_A": {"per_nm2": 31.9, "mean_A": 2.58}}, "Cu-Ti": {"shortest_A": 2.44, "within_3.32_A": {"per_nm2": 25.2, "mean_A": 2.94}}}, "atoms_at_the_interface": {"lower Cu": {"Cu": {"atoms": 13, "mean_bader_charge_e": -0.12}}, "upper TiSi2": {"Ti": {"atoms": 4, "mean_bader_charge_e": 1.26}, "Si": {"atoms": 8, "mean_bader_charge_e": -0.45}}}}, "the leads' deeper relaxed planes": {"lower Cu": {"Cu": {"atoms": 26, "mean_bader_charge_e": 0.0}}, "upper TiSi2": {"Ti": {"atoms": 8, "mean_bader_charge_e": 1.23}, "Si": {"atoms": 16, "mean_bader_charge_e": -0.61}}}, "net_bader_charge_e_per_nm2": {"lower Cu": -2.0, "upper TiSi2": 2.0}}, "structure": {"about": "The relaxed slab. Its first 26 atoms and its next 24 are perfect crystal, which the lower and the upper lead continue.", "cell_A": [[9.3369, 0.0, 0.0], [-4.6684, 8.0614, 0.0], [0.0, 0.0, 33.0]], "atoms_A": [["Cu", 5.016, 4.125, 8.53], ["Cu", 4.298, 6.605, 8.53], ["Cu", 8.248, 1.024, 8.53], ["Cu", -1.807, 3.505, 8.53], ["Cu", -2.525, 5.985, 8.53], ["Cu", 1.425, 0.404, 8.53], ["Cu", 0.707, 2.885, 8.53], ["Cu", -0.011, 5.365, 8.53], ["Cu", -0.73, 7.845, 8.53], ["Cu", 3.221, 2.265, 8.53], ["Cu", 2.502, 4.745, 8.53], ["Cu", 1.784, 7.225, 8.53], ["Cu", 5.734, 1.644, 8.53], ["Cu", 3.936, 5.156, 6.5], ["Cu", 3.218, 7.636, 6.5], ["Cu", 7.168, 2.056, 6.5], ["Cu", 6.45, 4.536, 6.5], ["Cu", -3.605, 7.016, 6.5], ["Cu", 0.345, 1.435, 6.5], ["Cu", -0.373, 3.916, 6.5], ["Cu", -1.092, 6.396, 6.5], ["Cu", 2.859, 0.815, 6.5], ["Cu", 2.14, 3.296, 6.5], ["Cu", 1.422, 5.776, 6.5], ["Cu", 5.372, 0.195, 6.5], ["Cu", 4.654, 2.676, 6.5], ["Ti", 2.587, 6.444, 23.239], ["Ti", -2.081, 6.444, 23.239], ["Ti", 0.253, 2.414, 23.239], ["Ti", 4.921, 2.414, 23.239], ["Si", 0.253, 7.753, 23.239], ["Si", -4.416, 7.753, 23.239], ["Si", -2.081, 3.722, 23.239], ["Si", 2.587, 3.722, 23.239], ["Si", 0.253, 5.136, 23.239], ["Si", 4.921, 5.136, 23.239], ["Si", 7.255, 1.105, 23.239], ["Si", 2.587, 1.105, 23.239], ["Ti", 6.088, 0.398, 25.382], ["Ti", 1.42, 0.398, 25.382], ["Ti", -0.914, 4.429, 25.382], ["Ti", 3.754, 4.429, 25.382], ["Si", -0.914, 7.151, 25.382], ["Si", 3.754, 7.151, 25.382], ["Si", 6.088, 3.12, 25.382], ["Si", 1.42, 3.12, 25.382], ["Si", 1.42, 5.737, 25.382], ["Si", -3.248, 5.737, 25.382], ["Si", -0.914, 1.707, 25.382], ["Si", 3.754, 1.707, 25.382], ["Cu", 8.234, 0.792, 14.738], ["Cu", -1.83, 3.432, 14.613], ["Cu", -2.337, 6.134, 14.752], ["Cu", 1.433, 0.406, 14.282], ["Cu", 0.516, 2.733, 14.74], ["Cu", 0.013, 5.449, 14.603], ["Cu", 3.953, 0.022, 14.731], ["Cu", 3.059, 2.362, 14.66], ["Cu", 2.384, 4.69, 14.628], ["Cu", 1.823, 7.138, 14.604], ["Cu", 5.711, 1.721, 14.619], ["Cu", 5.121, 4.174, 14.652], ["Cu", 4.479, 6.51, 14.662], ["Cu", 7.169, 2.033, 12.593], ["Cu", 6.476, 4.547, 12.606], ["Cu", -3.587, 6.934, 12.516], ["Cu", 0.262, 1.471, 12.531], ["Cu", -0.379, 3.945, 12.639], ["Cu", -1.081, 6.464, 12.604], ["Cu", 2.949, 0.862, 12.52], ["Cu", 2.07, 3.276, 12.58], ["Cu", 1.432, 5.768, 12.543], ["Cu", 5.411, 0.199, 12.634], ["Cu", 4.655, 2.703, 12.608], ["Cu", 3.911, 5.118, 12.64], ["Cu", 3.264, 7.596, 12.593], ["Cu", 6.096, 3.088, 10.566], ["Cu", 5.354, 5.534, 10.547], ["Cu", 4.661, 8.043, 10.543], ["Cu", -0.75, 2.498, 10.544], ["Cu", -1.446, 4.967, 10.572], ["Cu", -2.165, 7.436, 10.537], ["Cu", 1.773, 1.839, 10.548], ["Cu", 1.046, 4.326, 10.545], ["Cu", 0.35, 6.822, 10.562], ["Cu", 4.338, 1.235, 10.542], ["Cu", 3.559, 3.698, 10.568], ["Cu", 2.872, 6.176, 10.551], ["Cu", 6.822, 0.594, 10.564], ["Ti", 1.417, 0.398, 16.726], ["Ti", 6.095, 0.399, 16.834], ["Ti", 3.747, 4.42, 16.851], ["Ti", -0.915, 4.438, 16.825], ["Si", 3.647, 7.19, 16.75], ["Si", -0.975, 7.038, 16.773], ["Si", 1.482, 3.186, 16.787], ["Si", 6.07, 3.093, 16.695], ["Si", 6.003, 5.675, 16.779], ["Si", 1.445, 5.767, 16.685], ["Si", 3.864, 1.651, 16.748], ["Si", -0.847, 1.838, 16.774], ["Ti", 4.901, 6.453, 18.908], ["Ti", 0.251, 6.433, 18.904], ["Ti", 2.607, 2.405, 18.905], ["Ti", 7.257, 2.424, 18.907], ["Si", 2.591, 7.753, 18.956], ["Si", -2.085, 7.75, 18.908], ["Si", 0.273, 3.708, 18.956], ["Si", 4.934, 3.69, 18.954], ["Si", 2.574, 5.167, 18.955], ["Si", -2.106, 5.151, 18.954], ["Si", 0.256, 1.109, 18.909], ["Si", 4.92, 1.103, 18.956], ["Ti", 8.426, 0.403, 21.087], ["Ti", 3.75, 0.394, 21.086], ["Ti", 1.421, 4.433, 21.098], ["Ti", 6.087, 4.425, 21.097], ["Si", 1.413, 7.159, 21.083], ["Si", -3.252, 7.161, 21.07], ["Si", -0.914, 3.13, 21.076], ["Si", 3.752, 3.129, 21.079], ["Si", 3.756, 5.729, 21.08], ["Si", -0.915, 5.728, 21.075], ["Si", 1.424, 1.698, 21.068], ["Si", 6.095, 1.699, 21.084]]}, "run_times": ["r²SCAN relaxation of a bulk crystal, in our DFT code (1 atoms): 5 s on 8 vCPUs (AMD EPYC).", "r²SCAN relaxation of a bulk crystal, in our DFT code (6 atoms): 24 s on 16 vCPUs (AMD EPYC).", "r²SCAN relaxation of the bulk crystals on their common plane lattice, in our DFT code (1 atoms): 52 s on 16 vCPUs (AMD EPYC).", "search for the stack's forms with the learned potentials PET-MAD-XS and PET-MAD, 2 runs (125 atoms): 661 to 847 s each on 16 vCPUs (AMD EPYC).", "r²SCAN relaxation of the stack, in our DFT code, 7 runs (123 to 126 atoms): 19 to 27 s each on one H200.", "r²SCAN relaxation of the stack, in our DFT code (125 atoms): 22 s on one H100.", "r²SCAN single point of a strained bulk crystal, in our DFT code (1 atoms): 52 s on 16 vCPUs (AMD EPYC).", "r²SCAN single point, in our DFT code, 4 runs (60 to 125 atoms): 23 to 59 s each on one H200.", "r²SCAN relaxation of one of the parted halves, in our DFT code, 2 runs (60 to 65 atoms): 8 to 12 s each on one H200.", "PBEsol relaxation of a bulk crystal, in our DFT code (1 atoms): 5 s on 8 vCPUs (AMD EPYC).", "PBEsol relaxation of a bulk crystal, in our DFT code (6 atoms): 32 s on 16 vCPUs (AMD EPYC).", "PBEsol single point, in our DFT code, 2 runs (60 to 65 atoms): 15 s each on one H200.", "RPBE relaxation of a bulk crystal, in our DFT code (1 atoms): 5 s on 8 vCPUs (AMD EPYC).", "RPBE relaxation of a bulk crystal, in our DFT code (6 atoms): 37 s on 16 vCPUs (AMD EPYC).", "RPBE single point, in our DFT code, 3 runs (60 to 125 atoms): 13 to 28 s each on one H200.", "PBEsol single point, in our DFT code (125 atoms): 29 s on one H100.", "r²SCAN transmission in our DFT code, 2 runs (262 atoms): 116 to 118 s each on one H200.", "PBEsol transmission in our DFT code (262 atoms): 95 s on one H200.", "LAK transmission in our DFT code (262 atoms): 211 s on one H200."]}